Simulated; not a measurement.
{"formula": "TiNb3O6", "space_group": "R-3", "property": "core-level binding energy in X-ray photoemission", "of": {"line": "O 1s"}, "method": {"name": "HSE06 without the valence electrons' spin–orbit coupling, with a core electron taken out of one atom in a supercell of 80 atoms, and the valence electrons relaxed (ΔSCF)", "program": "dft", "known_error": "In our tests without moments, this calculation in HSE06 missed 25 measured lines of B to Ti by 0.45 eV on average, mostly on the low side."}, "notes": ["The hole leaves the supercell charged. The DFT code adds 0.22 eV for its periodic images, with the electrons' permittivity of 8.6 to 9.7 that it gives in r²SCAN.", "Counted from the valence band's top, an energy tells as much of that top as of the atom's charge, and a spectrum that is counted from the Fermi level would lie higher.", "The sites of O are numbered as the structure lists them, and a value without a site is the mean over its atoms.", "The energies are the calculation's own, with no measured line to set their scale. In the supercell, the DFT code's search for a lower state of the electrons was off. Satellites, vibrations and surfaces are left out.", "The remaining notes are on the crystal's structure and ground state.", "In our tests on oxides, the gap in r²SCAN with a U missed measured ones by 0.5 eV on average, and was about as often too wide as too narrow."], "structure": {"cell": {"a": 7.934, "c": 14.419}, "sites": [["Ti", "6c", 0, 0, 0.2265], ["Nb", "18f", 0.0213, 0.2168, 0.4223], ["O", "18f", 0.027, 0.2062, 0.6733], ["O", "18f", 0.0771, 0.2376, 0.1665]], "relaxed_in": "r²SCAN+U (U = 1.4 eV on Ti)", "starting_structure": "a calculated one from the Materials Project"}, "values": {"binding_energy_from_the_valence_band_top_eV": 529.41, "binding_energy_from_the_valence_band_top_by_site_eV": {"O1": 529.42, "O2": 529.4}, "counted_from": "the valence band's top"}, "ground_state": {"method": "r²SCAN+U", "program": "dft", "energy_above_hull_meV_per_atom": 0, "magnetic_order": "none"}, "notes_on_the_results": {"notes": ["The same calculation in plain r²SCAN gives a mean of 530.31 eV. Part of that difference is the core's own, and alike in all of the element's crystals."]}, "run_times": {"this_property": ["HSE06 single point (20 atoms, 32 k-points): 22 s on 16 vCPUs (AMD EPYC).", "r²SCAN DFPT permittivity and Born charges with their ground state (20 atoms, 162 k-points, 162-point k-mesh for the density and further k-points of its own for the field's response): 22 s on 16 vCPUs (AMD EPYC).", "pydefect, image-charge correction: 2 s on 4 vCPUs (AMD EPYC).", "HSE06 ΔSCF core-level binding energy from a ground state and a spin-polarised core-hole run, 2 runs (80 atoms, 2×2×2 k-mesh): 25 to 48 min each on 32 vCPUs.", "r²SCAN+U single point (20 atoms, 32 k-points): 8 s on 4 vCPUs (AMD EPYC).", "r²SCAN single point (20 atoms, 32 k-points): 8 s on 4 vCPUs (AMD EPYC).", "r²SCAN ΔSCF core-level binding energy from a ground state and a spin-polarised core-hole run, 2 runs (80 atoms, 2×2×2 k-mesh): 2.2 min each on 16 vCPUs (AMD EPYC).", "Together these used 41 vCPU-hours."]}}